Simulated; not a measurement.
{"formula": "Tl2UO2F4", "space_group": "C2/m", "property": "band gap", "method": {"name": "HSE06, without phonons or spin–orbit coupling, but for the values that name the coupling", "program": "dft", "known_error": ""}, "notes": ["HSE06's band edges were sought on its k-mesh, at points where the ground state's bands lie at or near their edges, and where its own levels pointed to a narrower gap. So a place that symmetry doesn't fix is usually taken from those bands, and is only rough.", "The change that spin–orbit coupling makes to the gap is from HSE06 made self-consistent with it.", "In our tests on five halides of Tl or Pb, HSE06's gap with the coupling was 0.4 to 1.0 eV narrower than the measured one.", "Coordinates of k are in the reciprocal axes of the conventional cell."], "values": {"band_gap_eV": 3.96, "gap_type": "indirect, but nearly direct", "valence_top_at": "zone-boundary point k = (1, 0, −0.5)", "conduction_bottom_at": "near k = (0.06, 0.62, −0.5)", "least_direct_gap_eV": 3.97, "least_direct_gap_at": "zone-boundary point k = (0.5, 0.5, −0.5)", "band_gap_with_spin_orbit_eV": 3.81, "gap_type_with_spin_orbit": "direct, or nearly so", "least_direct_gap_with_spin_orbit_eV": 3.81}, "structure": {"cell": {"a": 10.413, "b": 6.322, "c": 4.732, "beta": 92.18}, "sites": [["Tl", "4i", 0.3363, 0, 0.6702], ["U", "2a", 0, 0, 0], ["O", "4i", 0.14, 0, 0.2416], ["F", "8j", 0.0896, 0.2565, 0.7644]], "relaxed_in": "r²SCAN+rVV10", "starting_structure": "a calculated one, made by putting other elements into a structure from the Materials Project or the Crystallography Open Database and relaxing it with the learned potential PET-OMat"}, "ground_state": {"method": "r²SCAN+rVV10", "program": "dft", "energy_above_hull_meV_per_atom": 0, "band_gap_eV": 2.37, "band_gap_with_spin_orbit_eV": 2.21, "magnetic_order": "none"}, "notes_on_the_results": {"notes": ["A uranyl group also absorbs light from about 2.5 eV (Skrodzki et al., 2018, Sci. Rep. 8, 11629), by an excitation within the group, which a band gap leaves out."]}, "run_times": {"this_property": ["HSE06 single point with band energies, 2 runs (9 atoms): 28 s (36 k-points, bands at 3 k-points) and 39 s (60 k-points, bands at 6 k-points) on 16 vCPUs.", "HSE06+SOC single point with band energies (9 atoms, 36 k-points, bands at 3 k-points): 2.4 min on 16 vCPUs (Intel Xeon).", "Together these used 55 vCPU-minutes."]}}